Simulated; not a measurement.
{"formula": "BaRh2In5", "space_group": "Immm", "property": "surface energy and work function", "of": {"face": "(0 1 0)", "termination": "2 In, with BaRh2In at 1.54 Å beneath it as cut"}, "method": {"name": "r²SCAN on a slab", "program": "dft", "known_error": "In our r²SCAN tests, work functions were 0.2 eV too low on average and up to 0.7 (37 faces of 16 crystals), and five elements' mean surface energies within 21% of measurement; compounds' are untested."}, "notes": ["The surface stress is rough: in our test on one face of a metal, it went from 0.8 to 1.9 N/m with the mesh and the thickness.", "The cut breaks 20.2 Ba–In (3.69 to 3.90 Å), 8.1 In–In (3.13 Å) and 8.1 Rh–In (2.68 Å) bonds per nm², for the two new faces together.", "The slab is bare and stoichiometric. A learned potential (PET-OMat) chose its cut and starting positions, from which r²SCAN relaxed it. A reconstruction may have been missed, and no other thickness was tried."], "values": {"surface_energy_J_per_m2": 0.89, "work_function_eV": 3.68, "tensile_surface_stress_averaged_over_directions_N_per_m": 0.5, "outer_atoms_move_out_from_slab_middle_A": {"In": -0.12}}, "structure": {"cell": {"a": 4.42, "b": 7.799, "c": 11.217}, "sites": [["Ba", "2a", 0, 0, 0], ["Rh", "4j", 0.5, 0, 0.2708], ["In", "2d", 0.5, 0, 0.5], ["In", "8l", 0, 0.1969, 0.3415]], "relaxed_in": "r²SCAN", "starting_structure": "a calculated one from the Alexandria database", "slab": {"atoms": 24, "thickness_A": 11.7, "surface_cell": {"a": 4.42, "b": 11.22, "gamma": 90.0}}}, "ground_state": {"method": "r²SCAN", "program": "dft", "energy_above_hull_meV_per_atom": 23, "magnetic_order": "none"}, "run_times": {"this_property": ["The learned potential PET-OMat, first guess at the structure, which DFT may not use (8 atoms): 9 s on 4 vCPUs (AMD EPYC).", "The learned potential PET-OMat, screening and relaxations of candidate slabs, 4 runs (at most 112 atoms): from 40 s (1 face) to 3.9 min (13 faces) on 16 vCPUs (Intel Xeon), summing to 6.1 min.", "r²SCAN relaxation in a fixed cell, 4 runs (cell with vacuum): from 32 s (16 atoms, 81 k-points, 5 steps) to 60 s (32 atoms, 30 k-points, 6 steps) on 16 vCPUs, summing to 2.9 min.", "r²SCAN single point, 8 runs: from 20 s (24 atoms, 65 k-points, cell with vacuum) to 1.8 min (16 atoms, 616 k-points) on 16 vCPUs, summing to 6.5 min.", "Together these used 4.1 vCPU-hours.", "These runs were for 4 cuts of its faces together."]}}